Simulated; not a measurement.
{"formula": "BaIn2O4", "space_group": "P2_1/c", "property": "point defect", "of": {"defect": "Pm on In's site", "site": ["In", "4e", 0.4445, 0.2462, 0.4462]}, "method": {"name": "HSE06 supercell at one k-point, with the atoms relaxed from where r²SCAN left them after a search in PBEsol, and corrected for its size, with r²SCAN's changes of energy in a larger supercell of 224 atoms, with the 4f electrons of Pm held in the core, as many as Pm³⁺ has", "program": "VASP 6.6.1, with our DFT code for the band gap and the permittivities, and pydefect 0.10.1 for the correction", "known_error": "This sort of defect wasn't checked systematically, but donors' levels deeper than 0.1 eV were 0.3 eV from measured ones on average, and anion vacancies' 0.5 eV; any level at which the 4f shell of Pm gains or loses an electron is missing, and so is any charge that needs one; those tests had no larger supercell and no relaxation in the hybrid."}, "notes": ["An electron that might trap itself beside it wasn't sought. An element's sites are numbered in the order in which the structure lists them.", "The remaining notes are on the crystal's structure and ground state.", "The gap of an oxide of Zn, Cd, In or tetravalent Sn in r²SCAN is often half the real one."], "caution": "Some of these results are doubtful; see the notes after them.", "values": {"stable_charges": null, "transition_levels": null}, "structure": {"cell": {"a": 10.424, "b": 5.847, "c": 14.478, "beta": 110.06}, "sites": [["Ba", "4e", 0.0799, 0.2438, 0.4384], ["Ba", "4e", 0.2461, 0.7436, 0.3092], ["In", "4e", 0.0821, 0.2433, 0.1864], ["In", "4e", 0.2729, 0.7496, 0.5701], ["In", "4e", 0.3784, 0.2457, 0.6929], ["In", "4e", 0.4445, 0.2462, 0.4462], ["O", "4e", 0.0089, 0.0175, 0.2677], ["O", "4e", 0.0914, 0.6948, 0.4463], ["O", "4e", 0.1881, 0.0419, 0.6149], ["O", "4e", 0.2155, 0.5069, 0.6543], ["O", "4e", 0.2833, 0.2025, 0.8168], ["O", "4e", 0.367, 0.5755, 0.9803], ["O", "4e", 0.419, 0.0523, 0.065], ["O", "4e", 0.4614, 0.5958, 0.1917]], "relaxed_in": "r²SCAN", "starting_structure": "a calculated one from the Materials Project"}, "ground_state": {"method": "r²SCAN", "program": "our DFT code", "energy_above_hull_meV_per_atom": 20, "magnetic_order": "none"}, "notes_on_the_results": {"notes": ["Charges from +2 to −2 were calculated, in a supercell of 112 atoms whose images lie 11.7 Å apart. There, at one mean-value k-point, away from Γ, VASP relaxed 131 defect structures with PBEsol, and then, with r²SCAN, the best at each charge that the defect held. A relaxation stops, often at its first step in the second functional, once it is predicted to gain under 4 meV more in the first or 8 meV in the second, and that gain is counted. One that runs out of steps may have up to 50 meV left. The size correction (after Kumagai and Oba) uses a static permittivity of 16 to 33 by axis. Each of three sites of In had its own search through the charges. The numbers here are for the site In4, on which the defect costs least in r²SCAN, to within 0.1 eV, in mid-gap. Of the four sites that In has, only three were calculated.", "VASP then relaxed the perfect cell and three of the defect's structures in HSE06, on the same lattice. The perfect cell's atoms moved by up to 0.03 Å, which gained 0.05 eV, and the defect's structures were given the same moves beforehand. The valence-band top is the perfect cell's highest level, moved by r²SCAN's step from its k-point to the true top. The gap of 2.78 eV is HSE06's by our DFT code on r²SCAN's structure, plus the 0.07 eV by which relaxing widened it at the cell's k-point.", "With r²SCAN, VASP also relaxed the states that are stable or nearly so in a larger supercell, of 224 atoms whose images lie 14.7 Å apart, and corrected them likewise. That changed their energies by +0.04 eV at +2, +0.02 eV at +1 and 0.00 eV at 0. HSE06 wasn't run in that cell, and its energies at those charges are given the same changes.", "Its levels in HSE06 aren't settled, since the study in r²SCAN, with self-interaction taken out, traps a hole on it, and the hybrid binds it less than that study does, and by under 0.6 eV if at all, starting from a structure from that study.", "Counting from the valence-band top, the study from r²SCAN's energies, in HSE06's gap of 2.71 eV on r²SCAN's structure, has (+1/0) at 0.40 eV. That study's energy at a charge of +1 isn't plain r²SCAN's, whose self-interaction tends to spread a carrier. The trapped hole's energy is taken from its orbital, as calculated in the same structure without that carrier. Not all of that study's levels are settled.", "These further numbers aren't settled. By HSE06's own states, at +2, +1 and 0, the metastable (+1/0) lies 0.19 eV above the valence-band top, and (+2/0) lies 0.31 eV above the valence-band top.", "The remaining notes are on the crystal's structure and ground state.", "The crystal lies 20 meV per atom above another structure of this formula, one from OQMD in space group P2_1/m."]}, "run_times": {"this_property": ["Our DFT code, r²SCAN single point (56 atoms, 12 k-points): 59 s on 4 vCPUs (Intel Xeon Platinum 8124M).", "Our DFT code, HSE06 single point with band energies (56 atoms, 12 k-points, bands at 7 k-points): 13 min on 32 vCPUs (Intel Xeon).", "Our DFT code, r²SCAN single point with band energies (56 atoms, 30 k-points, bands at 4 k-points): 38 s on 4 vCPUs (Intel Xeon 6975P-C).", "Our DFT code, r²SCAN DFPT Γ-point phonons, permittivity and Born charges with their ground state (56 atoms, 18 k-points, further k-points of its own for the field's response): 10 min on 16 vCPUs (AMD EPYC).", "pydefect, finite-size charge corrections, 149 runs: 2 to 9 s each on 4 vCPUs, summing to 6.9 min.", "Its runs, timed or not, include those on the perfect crystal, and the semilocal search for the defect's structures."]}}